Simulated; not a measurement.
{"formula": "TiSe2", "space_group": "P-3m1", "property": "vacancy", "of": {"defect": "Ti vacancy", "charge": 0}, "method": {"name": "r²SCAN+rVV10 supercell, relaxed in a fixed cell", "program": "dft", "known_error": "In 25 pure metals the vacancy's energy was 0.3 eV from the measured one on average and up to 1.1 eV off; no alloy or metallic compound was checked, and of magnetic compounds only two oxides, whose O vacancies were 0.3 and 0.9 eV too high."}, "notes": ["It is in a supercell of 54 atoms that repeats every 10.6 Å.", "In the compound the chemical potential of Ti is at most its element's, and wherever it is lower, the vacancy costs less by as much."], "caution": "The crystal's structure or ground state is in some doubt; see the notes after the results.", "structure": {"cell": {"a": 3.543, "c": 6.083}, "sites": [["Ti", "1a", 0, 0, 0], ["Se", "2d", "1/3", "2/3", 0.2501]], "relaxed_in": "r²SCAN+rVV10", "starting_structure": "a measured one from the Crystallography Open Database"}, "values": {"formation_energy_with_its_atom_put_in_its_element_eV": 5.68, "the_same_with_no_atom_moved_eV": 6.57, "element_as": "ω-Ti (space group P6/mmm, lower in r²SCAN+rVV10 than its usual form)", "change_of_net_moment_muB": 0.0}, "ground_state": {"method": "r²SCAN+rVV10", "program": "dft", "energy_above_hull_meV_per_atom": 0, "magnetic_order": "none"}, "notes_on_the_results": {"notes": ["Relaxing moves the nearest atoms: 6 Se by between 1.70 Å inwards and 0.09 Å outwards. The distances that shorten by 0.4 Å or more, to under 3.6 Å, are 2 Se–Se from 3.67 to 2.41 Å, 2 Se–Se from 3.54 to 3.02 Å and 1 Se–Se from 5.10 to 3.33 Å.", "A learned potential (PET-OMat) gave DFT its first guess. It also pushed the atoms around this vacancy to look for other minima, and the lowest that it reached in that way led DFT to the form that counts. Such a search can miss a still lower one. Also relaxed: the same site from its first guess, 0.62 eV higher (its largest move is Se's 0.07 Å).", "The remaining notes are on the crystal's structure and ground state.", "Only estimates put some other structures of this formula higher, so one may still be lower. They rest on stored DFT results in the DFT code's r²SCAN, shifted by a fit to the scale of the DFT code's r²SCAN+rVV10. Only the shift depends on structures that a learned potential relaxed."]}, "run_times": {"this_property": ["The learned potential PET-OMat, relaxations of a supercell with a vacancy (53 atoms, 1 defect position): 22 s on 16 vCPUs (Intel Xeon).", "r²SCAN+rVV10 relaxation in a fixed cell, 3 runs (18 k-points): from 2.6 min (53 atoms, 6 steps) to 15 min (53 atoms, 8 steps) on 16 vCPUs, summing to 26 min.", "r²SCAN+rVV10 single point, 7 runs: from 12 s (3 atoms, 2,592 k-points) to 16 min (53 atoms, 144 k-points) on 16 vCPUs, summing to 37 min.", "r²SCAN+rVV10 single point (3 atoms, 324 k-points): 8 s on 4 vCPUs (AMD EPYC).", "Together these used 17 vCPU-hours.", "Its runs, timed or not, include those on the perfect crystal, but not any shared ones behind its element's energy."]}}